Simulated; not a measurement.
{"formula": "C4H5N", "space_group": "Pnma", "property": "band gap", "method": {"name": "HSE06, without phonons or spin–orbit coupling, but for the values that name the coupling", "program": "dft", "known_error": "In our tests on crystals of molecules or rare-gas atoms, HSE06's gap was 2 to 4.6 eV narrower than our G₀W₀'s and 3.8 narrower than one measured band gap, though 0.3 above one edge of absorption."}, "notes": ["Coordinates of k are in the reciprocal axes of the conventional cell."], "values": {"band_gap_eV": 5.19, "gap_type": "direct", "valence_top_at": "Γ", "conduction_bottom_at": "Γ", "least_direct_gap_eV": 5.19, "band_gap_with_spin_orbit_eV": 5.19}, "structure": {"cell": {"a": 7.162, "b": 10.052, "c": 4.933}, "sites": [["C", "8d", 0.0805, 0.1793, 0.15], ["C", "8d", 0.1804, 0.1388, 0.9252], ["H", "4c", 0.32, 0.25, 0.6229], ["H", "8d", 0.0153, 0.1158, 0.2986], ["H", "8d", 0.2141, 0.0408, 0.8506], ["N", "4c", 0.2406, 0.25, 0.7931]], "relaxed_in": "r²SCAN+rVV10", "starting_structure": "a measured one from the Crystallography Open Database"}, "ground_state": {"method": "r²SCAN+rVV10", "program": "dft", "energy_above_hull_meV_per_atom": 179, "band_gap_eV": 4.4, "magnetic_order": "none"}, "notes_on_the_results": {"notes": ["The valence bands are as high at the zone-boundary point k = (0, 0.5, 0), to within 0.01 eV.", "Spin–orbit coupling doesn't change the gap in r²SCAN on this structure, and so is taken not to change HSE06's.", "The remaining notes are on the crystal's structure and ground state.", "Its volume ends 7% smaller than in the measured structure from which it began. The calculation leaves out thermal and zero-point expansion."]}, "run_times": {"this_property": ["HSE06 single point with band energies (40 atoms, 16 k-points, bands at 4 k-points): 12 s on 16 vCPUs (AMD EPYC).", "r²SCAN single point (40 atoms, 36 k-points): 16 s on 4 vCPUs (Intel Xeon Platinum 8259CL).", "r²SCAN single point (40 atoms, 108 k-points): 11 s on 16 vCPUs (Intel Xeon).", "r²SCAN single point with band energies, 2 runs (40 atoms, 36 k-points): 8 s (bands at 16 k-points) and 13 s (bands at 55 k-points) on 16 vCPUs (Intel Xeon).", "r²SCAN+SOC single point with band energies (40 atoms, 36 k-points, with a search for the band edges over many further k-points): 7 s on 16 vCPUs (AMD EPYC).", "Together these used 15 vCPU-minutes.", "Of these, the runs added for a study of the band edges with spin–orbit coupling (methods run: r²SCAN, r²SCAN+SOC) used 11 vCPU-minutes.", "A calculation may also rest on runs that weren't added for it."]}}